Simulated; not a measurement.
{"formula": "AgBi(SeO4)2", "space_group": "I-4", "property": "second-order optical susceptibility", "method": {"name": "r²SCAN perturbation theory to third order, for the electrons at low frequency with the ions held", "program": "The DFT code, with our own scripts for the figures over directions", "known_error": "In our tests on 17 crystals with gaps over 1.5 eV in r²SCAN, a main entry was typically 15% from the one measured with infrared light and at worst 3 times it, in NaNO₂, and small entries were far rougher."}, "notes": ["The response has local fields but no excitons, and keeps r²SCAN's own gap, which is about 2.5 eV on its k-mesh, though a mesh can miss the band edges.", "d is half of χ⁽²⁾, in Voigt's notation with x, y and z along a, b and c. Symmetry, and Kleinman's at low frequency, gives the entries that aren't listed, and all change sign in the inverted crystal.", "A powder's d is Kurtz and Perry's root mean square over orientations, which ignores phase matching. The largest d is a size, without its sign.", "Miller's ratio is the powder's d over the cube of the mean linear susceptibility.", "The tests that give the known error had no compound of Bi.", "The values leave out spin–orbit coupling.", "The remaining notes are on the crystal's structure and ground state.", "r²SCAN puts Cu's and Ag's filled d levels too high, so such a compound's gap is typically 0.8 to 1.5 eV too narrow, and can close.", "With spin–orbit coupling a gap in r²SCAN is usually too narrow, so it needn't be nearer the real one than the gap without."], "values": {"powder_d_pm_per_V": 5.15, "largest_d_with_pump_and_harmonic_polarised_alike_pm_per_V": 7.03, "light_polarised_for_that_d": "at θ = 55° from z and φ = 0° from x", "d_pm_per_V": {"d31": -6.09, "d14": -0.06}, "refractive_indices_for_light_polarised": {"across c": 2.157, "along c": 2.121}, "miller_ratio_pm_per_V": 0.11}, "structure": {"cell": {"a": 5.12, "c": 11.748}, "sites": [["Ag", "2a", 0, 0, 0], ["Bi", "2c", 0, 0.5, 0.25], ["Se", "2b", 0, 0, 0.5], ["Se", "2d", 0, 0.5, 0.75], ["O", "8g", 0.1276, 0.2372, 0.4216], ["O", "8g", 0.1349, 0.7391, 0.8247]], "relaxed_in": "r²SCAN", "starting_structure": "a calculated one, made by putting other elements into a structure from the Materials Project or the Crystallography Open Database and relaxing it with the learned potential PET-OMat"}, "ground_state": {"method": "r²SCAN", "program": "dft", "energy_above_hull_meV_per_atom": 0, "magnetic_order": "none"}, "run_times": {"this_property": ["r²SCAN DFPT Raman tensors and χ⁽²⁾ with their ground state (12 atoms, 5×5×5 k-mesh, further k-points of its own for the field's response): 2.1 min on 16 vCPUs (Intel Xeon)."]}}